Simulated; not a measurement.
{"material": "amorphous SiO₂/largely crystalline HfO₂ with an oxide layer of 75% Al and 25% B", "family": "dipole layers between amorphous silica and largely crystalline hafnia", "design": {"dopant": "Al", "codopant": "B", "share": 25}, "added_cations_1e14_per_cm2": {"Al": 5.44, "B": 1.81}, "method": "Learned potentials made this structure. NEP89 quenched the two films, and PET-MAD relaxed them, and then, with every mass set to 25 u, melted the middle of the stack at 5000 K, held it at 3200 K for 4.5 ps, cooled it to 1400 K in 9 ps and then to 100 K, and relaxed it. r²SCAN at 500 eV (PAW, Γ point, dipole correction) then relaxed it for up to 12 steps, towards 0.12 eV/Å. Atoms tagged 0 stayed where the potentials put them, and those tagged 2 moved as one body. The undoped stacks' and crystalline oxides' values were calculated beforehand in the DFT code, with the same PAW files. A threshold shift is the vacuum step of a blank, which is the same stack with a layer of HfO₂, less this stack's.", "check_against_measurements": "This method missed its check: for six elements, differences between mean shifts were 0.32 V off, where 0.25 was allowed and predicting no change gives 0.44. That supports a large change's direction, and not its size. The other quantities are unchecked. Measured with Al alone, in other stacks: +40 mV for each 10¹⁴/cm² (Suarez-Segovia et al., IEEE Electron Device Letters), and +0.12 V for 0.56 nm of its oxide (Zheng et al., IEEE Transactions on Electron Devices, 2022). No measured shift was compared for B.", "limits": "There is no silicon channel, gate metal or fixed charge, and the layer was put at the interface by hand. The potentials have no explicit long-range electrostatics. PET-MAD's energies favour large dipoles more than r²SCAN's do, so it probably exaggerates differences between layers. The slab's free faces can set its gap. The melt's height is fixed by an assumed volume for each oxide, which the added thickness mostly repeats.", "note": "This is one small glass. Its step scatters from glass to glass by 0.6 to 1.2 V, depending on the layer, so only the mean of many is a prediction. A state's shares are as the DFT code divides it among the atoms, and another division would give other shares.", "zero_of_the_shifts": "The blank only adds HfO₂ to HfO₂, which should shift nothing, yet its vacuum step lies 0.26 ± 0.05 V from that of the stack with no layer, for an unknown cause. So the zero of these shifts is unsure by about that much, and those from the blank were mostly more negative than the measured ones.", "threshold_shift_of_all_cells_V": {"mean": 0.13, "standard_error": 0.077, "cells": 128, "mean_from_the_stack_with_no_layer": 0.394}, "r2SCAN": {"vacuum_step_hafnia_less_silica_eV": -2.067, "slab_gap_eV": 4.091, "highest_filled_state_shares": {"Si": 0.01, "O": 0.95, "Hf": 0.01, "Al": 0.03, "B": 0.0}, "lowest_empty_state_shares": {"Si": 0.0, "O": 0.41, "Hf": 0.59, "Al": 0.0, "B": 0.0}, "threshold_shift_V": 0.462, "largest_force_left_eV_per_angstrom": 0.158, "dopants": {"Al": {"effective_coordination_number": 3.82, "oxygen_bond_angstrom": 1.764, "share_of_its_oxygens_on_Si": 0.56, "share_of_its_oxygens_on_Hf": 0.33}, "B": {"effective_coordination_number": 3.3, "oxygen_bond_angstrom": 1.416, "share_of_its_oxygens_on_Si": 0.43, "share_of_its_oxygens_on_Hf": 0.57}}, "Si_O_Si_bridges": 41, "oxygens_on_one_Si": 14, "O_O_bonds": 0}, "structure_from_the_learned_potentials": {"cell_angstrom": [10.5, 10.5, 29.0], "elements": "Si Si O O Si O O Si O Si Si Si O O O O Si Si O O O O Si O O O O O Si O Si O O O O O Si O Si O Si O O O O O O O O O Si O Si Si Si Si O Si O O O O O Si Si O O O O O O Si O Hf O Hf O O O O O O O O O Hf O Hf Hf O O O O O O Hf Hf O Hf Hf O O O O O O Hf Hf O Hf Hf Hf O O Hf O Hf O O Hf O Hf O O Hf Hf O Hf O O O O O O Hf O O O O Hf O Hf O O O O O O Al O B Al Al O Al Al O O Al O O O O B", "tags": "01100001000110100010110101011010010101101011100000010111000111101101010122212111112121121221121211112112222111212221222222221211222111221122111111111111111111111111", "positions_angstrom": [[4.136, 7.156, 6.568], [7.647, 8.284, 15.572], [7.68, 3.112, 11.473], [8.192, 3.64, 8.886], [0.783, 10.255, 6.22], [3.46, 0.611, 9.252], [5.888, 6.121, 8.787], [2.802, 5.114, 12.539], [10.328, 5.417, 8.165], [1.398, 2.364, 6.714], [1.23, 7.497, 6.139], [7.421, 8.385, 12.6], [10.327, 8.938, 11.209], [1.045, 3.868, 6.29], [2.652, 2.679, 10.334], [9.166, 0.664, 9.085], [3.33, 0.616, 7.645], [4.938, 7.411, 9.183], [8.13, 8.912, 14.052], [4.761, 0.127, 7.105], [3.365, 6.683, 12.749], [8.324, 7.208, 11.889], [5.347, 4.935, 7.765], [3.102, 0.577, 11.968], [4.253, 4.158, 8.674], [6.015, 8.123, 15.751], [7.31, 9.97, 7.321], [1.138, 6.75, 10.263], [8.902, 8.286, 10.75], [4.71, 5.647, 6.449], [8.807, 3.663, 10.445], [0.608, 2.029, 8.095], [0.932, 1.259, 5.585], [1.08, 0.59, 10.26], [3.703, 7.352, 8.127], [3.409, 4.936, 11.062], [5.804, 9.42, 7.389], [5.208, 3.062, 10.898], [10.251, 5.38, 12.575], [8.168, 1.87, 6.94], [10.499, 1.473, 9.487], [9.794, 10.191, 6.816], [3.128, 0.332, 18.32], [5.877, 2.004, 13.227], [2.42, 8.464, 11.592], [0.265, 6.257, 5.696], [1.03, 7.616, 7.769], [5.348, 8.243, 6.321], [2.071, 10.156, 7.238], [5.714, 8.797, 8.893], [7.937, 3.423, 7.313], [10.059, 2.654, 10.463], [8.584, 0.428, 7.563], [2.607, 1.059, 10.552], [3.9, 3.68, 10.184], [0.94, 7.822, 11.509], [6.418, 3.913, 7.136], [10.377, 4.962, 6.603], [2.784, 7.264, 5.711], [4.405, 7.442, 10.704], [1.512, 9.1, 18.841], [9.498, 4.981, 11.152], [3.437, 1.482, 14.463], [0.256, 6.779, 8.934], [6.223, 3.227, 12.153], [7.743, 9.373, 11.281], [2.973, 2.084, 7.015], [9.305, 7.546, 9.352], [0.846, 8.879, 5.369], [9.354, 5.034, 13.841], [8.918, 4.305, 6.358], [5.089, 1.726, 14.604], [3.635, 0.355, 23.567], [10.254, 7.353, 22.104], [6.121, 2.103, 21.804], [0.813, 3.915, 17.786], [6.118, 5.602, 21.811], [5.162, 7.57, 20.024], [0.338, 6.93, 12.706], [7.592, 4.071, 19.047], [4.615, 3.891, 19.873], [10.29, 5.772, 17.96], [0.869, 9.101, 21.811], [1.801, 3.551, 16.139], [0.867, 5.604, 21.817], [9.918, 10.408, 15.051], [3.623, 9.165, 14.199], [2.342, 2.104, 23.195], [1.201, 7.131, 18.735], [8.883, 3.852, 23.572], [8.844, 2.108, 21.608], [9.327, 1.712, 15.395], [7.62, 0.323, 19.217], [3.597, 2.11, 21.611], [5.82, 0.668, 15.517], [10.254, 3.853, 22.1], [3.869, 1.967, 19.409], [6.07, 4.578, 13.007], [6.625, 0.389, 17.312], [8.847, 2.055, 19.422], [6.119, 9.102, 21.808], [1.983, 2.473, 18.811], [10.265, 0.675, 19.89], [3.595, 9.101, 21.615], [3.632, 3.852, 23.57], [8.841, 5.602, 21.615], [2.34, 5.602, 23.2], [3.636, 9.045, 19.289], [5.317, 5.565, 17.785], [6.905, 8.898, 19.761], [2.34, 9.101, 23.199], [1.082, 0.518, 18.309], [8.883, 0.356, 23.562], [8.882, 7.353, 23.574], [7.589, 9.101, 23.196], [9.4, 3.922, 16.453], [10.257, 0.353, 22.095], [6.442, 3.852, 23.621], [3.592, 5.602, 21.614], [7.591, 2.104, 23.192], [3.632, 7.352, 23.568], [5.007, 0.354, 22.097], [6.444, 0.355, 23.621], [1.192, 3.851, 23.627], [3.953, 5.812, 19.42], [7.589, 5.602, 23.198], [10.035, 3.81, 19.875], [6.343, 3.793, 17.548], [1.194, 0.354, 23.622], [1.192, 7.355, 23.631], [6.441, 7.353, 23.624], [7.832, 2.19, 17.248], [4.803, 0.241, 20.1], [2.635, 7.27, 20.066], [5.004, 3.852, 22.096], [8.843, 9.099, 21.613], [2.249, 5.265, 18.503], [10.255, 7.168, 20.047], [0.869, 2.105, 21.808], [5.004, 7.351, 22.098], [5.717, 9.312, 18.194], [8.9, 5.673, 19.467], [7.737, 7.275, 19.165], [5.38, 2.059, 17.992], [4.596, 6.284, 15.132], [8.1, 9.601, 16.442], [0.956, 10.473, 13.901], [10.119, 2.104, 17.724], [2.987, 3.156, 15.011], [5.95, 7.985, 12.982], [9.152, 2.495, 16.548], [2.686, 10.471, 13.559], [8.603, 5.166, 15.39], [8.42, 6.906, 15.809], [4.968, 6.985, 16.751], [4.72, 7.873, 14.195], [4.833, 3.196, 15.462], [1.248, 4.662, 12.606], [5.39, 4.764, 14.586], [6.891, 4.632, 15.709], [3.478, 4.276, 13.746], [0.42, 10.199, 16.649], [3.649, 7.579, 17.759], [3.443, 7.541, 11.634]]}, "structure_after_r2SCAN": {"cell_angstrom": [10.5, 10.5, 29.0], "elements": "Si Si O O Si O O Si O Si Si Si O O O O Si Si O O O O Si O O O O O Si O Si O O O O O Si O Si O Si O O O O O O O O O Si O Si Si Si Si O Si O O O O O Si Si O O O O O O Si O Hf O Hf O O O O O O O O O Hf O Hf Hf O O O O O O Hf Hf O Hf Hf O O O O O O Hf Hf O Hf Hf Hf O O Hf O Hf O O Hf O Hf O O Hf Hf O Hf O O O O O O Hf O O O O Hf O Hf O O O O O O Al O B Al Al O Al Al O O Al O O O O B", "tags": "01100001000110100010110101011010010101101011100000010111000111101101010122212111112121121221121211112112222111212221222222221211222111221122111111111111111111111111", "positions_angstrom": [[4.136, 7.156, 6.568], [8.083, 8.325, 15.452], [7.789, 3.129, 11.441], [8.192, 3.64, 8.886], [0.783, 10.255, 6.22], [3.46, 0.611, 9.252], [5.888, 6.121, 8.787], [2.833, 5.078, 12.457], [10.328, 5.417, 8.165], [1.398, 2.364, 6.714], [1.23, 7.497, 6.139], [7.438, 8.326, 12.533], [10.299, 8.954, 11.158], [1.045, 3.868, 6.29], [2.739, 2.685, 10.419], [9.166, 0.664, 9.085], [3.33, 0.616, 7.645], [4.938, 7.411, 9.183], [8.24, 8.86, 13.885], [4.761, 0.127, 7.105], [3.423, 6.68, 12.74], [8.346, 7.162, 11.798], [5.347, 4.935, 7.765], [3.279, 0.546, 11.934], [4.253, 4.158, 8.674], [6.555, 8.113, 15.856], [7.31, 9.97, 7.321], [1.132, 6.776, 10.264], [8.883, 8.278, 10.684], [4.71, 5.647, 6.449], [8.876, 3.687, 10.395], [0.608, 2.029, 8.095], [0.932, 1.259, 5.585], [1.119, 0.617, 10.304], [3.703, 7.352, 8.127], [3.41, 5.023, 10.964], [5.804, 9.42, 7.389], [5.288, 3.203, 10.912], [10.286, 5.413, 12.486], [8.168, 1.87, 6.94], [10.522, 1.457, 9.49], [9.794, 10.191, 6.816], [3.783, 0.524, 18.221], [6.094, 1.994, 13.124], [2.413, 8.464, 11.593], [0.265, 6.257, 5.696], [1.03, 7.616, 7.769], [5.348, 8.243, 6.321], [2.071, 10.156, 7.238], [5.714, 8.797, 8.893], [7.937, 3.423, 7.313], [10.12, 2.676, 10.432], [8.584, 0.428, 7.563], [2.663, 1.061, 10.575], [3.946, 3.716, 10.192], [0.916, 7.861, 11.492], [6.418, 3.913, 7.136], [10.377, 4.962, 6.603], [2.784, 7.264, 5.711], [4.407, 7.475, 10.698], [2.172, 9.324, 18.78], [9.555, 5.027, 11.055], [3.775, 1.415, 14.472], [0.256, 6.779, 8.934], [6.352, 3.28, 12.124], [7.693, 9.316, 11.197], [2.973, 2.084, 7.015], [9.306, 7.56, 9.289], [0.846, 8.879, 5.369], [9.433, 4.983, 13.75], [8.918, 4.305, 6.358], [5.413, 1.749, 14.552], [4.37, 0.551, 23.456], [10.99, 7.548, 21.993], [6.856, 2.299, 21.693], [1.413, 4.107, 17.784], [6.853, 5.798, 21.7], [5.831, 7.762, 19.908], [0.345, 6.967, 12.698], [8.262, 4.269, 19.124], [5.388, 4.062, 19.694], [10.974, 6.006, 17.842], [1.604, 9.297, 21.7], [2.269, 3.583, 16.122], [1.602, 5.799, 21.706], [10.342, 10.587, 15.102], [3.766, 9.057, 14.178], [3.077, 2.3, 23.085], [1.91, 7.353, 18.586], [9.618, 4.048, 23.461], [9.579, 2.304, 21.497], [9.808, 1.91, 15.405], [8.305, 0.472, 19.104], [4.332, 2.306, 21.501], [6.272, 0.786, 15.468], [10.989, 4.049, 21.99], [4.5, 2.132, 19.316], [6.26, 4.606, 13.026], [7.219, 0.581, 17.187], [9.484, 2.22, 19.347], [6.854, 9.298, 21.697], [2.622, 2.65, 18.772], [10.942, 0.864, 19.813], [4.33, 9.297, 21.504], [4.368, 4.048, 23.459], [9.576, 5.798, 21.504], [3.076, 5.797, 23.089], [4.294, 9.248, 19.2], [5.861, 5.761, 17.728], [7.566, 9.092, 19.629], [3.075, 9.297, 23.088], [1.725, 0.719, 18.225], [9.618, 0.551, 23.451], [9.617, 7.548, 23.463], [8.324, 9.297, 23.085], [9.914, 4.128, 16.465], [10.992, 0.549, 21.984], [7.177, 4.047, 23.51], [4.327, 5.798, 21.503], [8.326, 2.3, 23.081], [4.367, 7.548, 23.458], [5.742, 0.549, 21.986], [7.179, 0.55, 23.511], [1.927, 4.047, 23.517], [4.575, 6.011, 19.354], [8.324, 5.797, 23.088], [10.749, 4.021, 19.755], [6.901, 3.988, 17.751], [1.929, 0.55, 23.511], [1.927, 7.551, 23.52], [7.176, 7.549, 23.513], [8.407, 2.398, 17.299], [5.478, 0.44, 20.001], [3.284, 7.479, 20.001], [5.739, 4.048, 21.985], [9.578, 9.295, 21.502], [2.897, 5.424, 18.457], [10.98, 7.346, 19.945], [1.604, 2.3, 21.697], [5.739, 7.546, 21.987], [6.336, 9.538, 18.107], [9.618, 5.901, 19.363], [8.441, 7.482, 19.071], [5.978, 2.206, 17.898], [4.918, 6.27, 15.101], [8.626, 9.714, 16.22], [1.235, 10.497, 13.806], [10.72, 2.29, 17.674], [3.321, 3.14, 14.895], [5.991, 7.874, 12.937], [9.7, 2.707, 16.556], [2.958, 10.445, 13.536], [9.019, 5.265, 15.391], [8.971, 7.01, 15.71], [5.415, 7.095, 16.636], [4.609, 7.612, 13.913], [5.138, 3.251, 15.302], [1.276, 4.716, 12.494], [5.899, 4.801, 14.689], [7.325, 4.704, 15.791], [3.519, 4.168, 13.55], [0.981, 10.403, 16.604], [4.156, 7.747, 17.678], [3.428, 7.558, 11.589]]}, "run_times": ["melt and quench of 2 cells with the learned potential PET-MAD, 64 runs (164 atoms): 2,180 to 7,327 s each on 4 vCPUs (AMD EPYC, Intel Xeon).", "r²SCAN relaxation, 128 runs (164 atoms): 112 to 1,046 s each on 16 vCPUs (AMD EPYC, Intel Xeon).", "HSE06 single point, 4 runs (164 atoms): 366 to 703 s each on 16 vCPUs (AMD EPYC)."]}